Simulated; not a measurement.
{"formula": "SrNi2Ge2", "space_group": "P4/nmm", "property": "orbital make-up of the electronic states", "method": {"name": "r²SCAN, with Löwdin's projections of the states", "program": "our DFT code", "known_error": "In our tests on 61 crystals, our DFT code and VASP agreed within 0.05 eV on a centre and 1 point on a share nine times in ten, but another choice of orbitals often changes a share by 10 to 60% of itself, and typically moves a centre by 0.1 eV, or by 0.3 for an early metal's d and 0.7 for a metal's p."}, "notes": ["Our DFT code projects the states on free atoms' orbitals, made orthogonal by Löwdin's method, and our own script averages over energy, so counts and shares are approximate.", "A shell's centre is the mean energy of the middle 80% of its filled states, over all its element's atoms, and its marks are the means around their 10% and 90% points. Its count includes its share of the bonds, so a formally empty shell has one too.", "Energies are from the Fermi level, and states are counted down to −12 eV, or −17 for Ge 4s and Ge 4p. A shell may have gaps between its marks, so its centre is a mean and needn't be a level. Weight in a distant band can pull a mark far out, and the centre too.", "Densities of states are of both spins, and are converged to about 5%, except beside narrow peaks and in dips. Those at the Fermi level are averaged over about 0.1 eV, so beside a steep edge they take in its tail.", "The rest of the states lies in shells that aren't named, such as most elements' outer s, or in no orbital, as between the atoms. Most metals' empty p shells aren't projected on, so their neighbours' counts and shares take in part of that weight.", "The empty d shell of Sr is projected on for the shares, and not for the counts.", "The d shell of Sr is wide enough to take in part of the neighbours' states, so its weight at the Fermi level can be too high."], "caution": "The crystal's structure or ground state is in some doubt; see the notes after the results.", "values": {"filled_shells": {"Ni 3d": {"electrons_per_atom": 8.9, "centre_eV": -1.92, "lower_mark_eV": -3.2, "upper_mark_eV": -0.9}, "Ge 4s": {"electrons_per_atom": 1.6, "centre_eV": -8.76, "lower_mark_eV": -10.5, "upper_mark_eV": -4.2}, "Ge 4p": {"electrons_per_atom": 3.2, "centre_eV": -3.04, "lower_mark_eV": -5.6, "upper_mark_eV": -0.6}}, "states_at_the_fermi_level_per_eV_per_atom": 0.53, "mean_states_per_eV_per_atom_in_ranges_from_the_fermi_level": {"−1.5 to 0 eV": 0.83, "−0.3 to 0 eV": 0.64, "0 to 0.3 eV": 0.5, "0 to 1.5 eV": 0.42}, "shares_at_the_fermi_level_percent": {"Ni 3d": 44, "Ge 4p": 32, "Sr 4d": 15, "Ge 4s": 3, "the rest": 6}, "states_at_the_fermi_level_per_eV_per_atom_of_its_element": {"Sr 4d": 0.4, "Ni 3d": 0.58, "Ge 4s": 0.034, "Ge 4p": 0.42}}, "structure": {"origin_choice": 2, "cell": {"a": 4.185, "c": 9.845}, "sites": [["Sr", "2c", 0.25, 0.25, 0.2495], ["Ni", "2a", 0.75, 0.25, 0], ["Ni", "2c", 0.25, 0.25, 0.6231], ["Ge", "2b", 0.75, 0.25, 0.5], ["Ge", "2c", 0.25, 0.25, 0.8807]], "relaxed_in": "r²SCAN", "starting_structure": "a calculated one from the Alexandria database"}, "ground_state": {"method": "r²SCAN", "program": "our DFT code", "energy_above_hull_meV_per_atom": 40, "magnetic_order": "none"}, "notes_on_the_results": {"notes": ["Within 1.5 eV of the Fermi level the density of states, per eV and atom and averaged over about 0.1 eV, is highest (2.16) at the lower end of that range. Within 1.5 eV of the Fermi level it is lowest (0.28) at the upper end of that range.", "The remaining notes are on the crystal's structure and ground state.", "The crystal lies 40 meV per atom above another structure of this formula, one from the Materials Project in space group I4/mmm."]}, "run_times": {"this_property": ["Our DFT code, r²SCAN single point with density of states, 2 runs (10 atoms, 324 k-points, 1,792-point k-mesh for the density of states): 11 to 31 s each on 16 vCPUs.", "Of these, the runs added for the analysis of the shells (methods run: r²SCAN) used 2.9 vCPU-minutes.", "Of these, the runs added for the analysis of the Fermi level (methods run: r²SCAN) used 8.3 vCPU-minutes.", "A calculation may also rest on runs that weren't added for it."]}}